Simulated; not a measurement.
{"formula": "BiMn(AsO4)2", "space_group": "I-4m2", "property": "lattice thermal conductivity", "of": {"temperature_K": 300}, "method": {"name": "harmonic phonons by finite displacements in r²SCAN+U", "program": "Our DFT code for the forces and phonopy 4.13 for the interpolation, with our own scripts for the force constants and sums", "known_error": "In our tests of r²SCAN, 11 of 136 crystals with a measured structure had an imaginary mode, and in 7 crystals whose lowest mode was at 20i to 73i cm⁻¹, VASP's lay within 9 cm⁻¹ of it."}, "notes": ["The electrons are smeared by 0.15 eV, which weakens any anomaly that comes from the Fermi surface.", "r²SCAN can invent an imaginary mode in a magnetic metal: in our test it gave a stable ferromagnet (hcp Co) a large one, in two programs.", "The k-points can move a metal's low modes far: in our tests a denser mesh raised one by half in one metal, and made a large imaginary one real in another.", "Wavevectors q are in the reciprocal axes of the conventional cell.", "The vibrations are calculated without spin–orbit coupling, which can shift them with such heavy atoms.", "The remaining notes are on the crystal's structure and ground state.", "r²SCAN+U can choose the wrong magnetic order, or give one to a crystal that really has none."], "caution": "Some of these results are doubtful; see the notes after them.", "structure": {"cell": {"a": 6.959, "c": 6.299}, "sites": [["Bi", "2a", 0, 0, 0], ["Mn", "2c", 0, 0.5, 0.25], ["As", "2b", 0, 0, 0.5], ["As", "2d", 0, 0.5, 0.75], ["O", "8i", 0.1856, 0, 0.6756], ["O", "8i", 0.3211, 0, 0.0685]], "relaxed_in": "r²SCAN+U (U = 1.7 eV on Mn)", "starting_structure": "a calculated one from the Alexandria database"}, "values": {"conductivity_W_per_m_K": null}, "ground_state": {"method": "r²SCAN+U", "program": "our DFT code", "energy_above_hull_meV_per_atom": 146, "magnetic_order": "ferromagnetic", "kind_of_order_is_decided_in_this_method": false}, "notes_on_the_results": {"notes": ["No conductivity was calculated, since the Boltzmann equation needs every phonon to be real.", "The imaginary modes weren't calculated again with more k-points, although too few can make one where the bands are steep.", "There are imaginary modes at 1 of the 4 wavevectors that were calculated. The lowest calculated mode is 86i cm⁻¹ at q = (1/2, 1/2, 0). It has 52% of its kinetic energy on O, 30% on As and 18% on Mn, and moves the atoms mostly perpendicular to c. O moves furthest. So the crystal, as calculated, would distort at 0 K, unless zero-point motion prevents it. Heat can make such a structure stable, which harmonic phonons can't show.", "The remaining notes are on the crystal's structure and ground state.", "The magnetic order is undecided, since the lowest states are too close to rank with confidence.", "The ground state's Fermi level lies about 0.5 eV below a gap of about 3.5 eV, with 1 hole between them for every 12 atoms.", "The crystal comes out as a metal with its U, which suits insulators: a U favours moments, and an order of charges or orbitals that would open a gap can be missed."]}, "run_times": {"this_property": ["Our DFT code, r²SCAN+U single point, 55 runs (spin-polarised): from 30 s (12 atoms, 8×8×8 k-mesh) to 4.2 min (24 atoms, 256 k-points) on 16 vCPUs, summing to 2.0 h.", "phonopy, phonon spectrum and thermal properties from given force constants (12 atoms): 2 s on 4 vCPUs (AMD EPYC).", "phonopy, phonon density of states from given force constants (12 atoms): 1 s on 4 vCPUs (AMD EPYC).", "Together these used 31 vCPU-hours."]}}